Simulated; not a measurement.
{"formula": "C12H10Br4", "space_group": "P-1", "property": "band gap", "method": {"name": "HSE06, without phonons or spin–orbit coupling, but for the values that name the coupling", "program": "dft", "known_error": "In our tests on crystals of molecules or rare-gas atoms, HSE06's gap was 2 to 4.6 eV narrower than our G₀W₀'s and 3.8 narrower than one measured band gap, though 0.3 above one edge of absorption."}, "notes": ["HSE06's band edges were sought on its k-mesh, at points where the ground state's bands lie at or near their edges, and where its own levels pointed to a narrower gap. So a place that symmetry doesn't fix is usually taken from those bands, and is only rough.", "Coordinates of k are in the reciprocal axes of the conventional cell."], "structure": {"cell": {"a": 6.866, "b": 8.389, "c": 11.774, "alpha": 94.15, "beta": 91.83, "gamma": 110.83}, "sites": [["C", "2i", 0.0074, 0.2395, 0.0314], ["C", "2i", 0.0342, 0.87, 0.6187], ["C", "2i", 0.0358, 0.6972, 0.6544], ["C", "2i", 0.0577, 0.3399, 0.2319], ["C", "2i", 0.0476, 0.7842, 0.8569], ["C", "2i", 0.0858, 0.9942, 0.726], ["C", "2i", 0.1684, 0.3893, 0.0092], ["C", "2i", 0.2178, 0.488, 0.2096], ["C", "2i", 0.2138, 0.939, 0.8155], ["C", "2i", 0.2731, 0.5121, 0.0978], ["C", "2i", 0.2612, 0.7085, 0.6817], ["C", "2i", 0.377, 0.8745, 0.7609], ["H", "2i", 0.0411, 0.4065, 0.4115], ["H", "2i", 0.056, 0.007, 0.235], ["H", "2i", 0.0767, 0.8556, 0.0377], ["H", "2i", 0.1183, 0.1445, 0.4198], ["H", "2i", 0.1496, 0.9159, 0.5553], ["H", "2i", 0.2103, 0.4108, 0.9221], ["H", "2i", 0.2569, 0.5998, 0.7277], ["H", "2i", 0.2989, 0.5839, 0.2785], ["H", "2i", 0.2879, 0.0395, 0.8837], ["H", "2i", 0.3976, 0.6281, 0.0796], ["Br", "2i", 0.2014, 0.2363, 0.6887], ["Br", "2i", 0.4041, 0.674, 0.5458], ["Br", "2i", 0.4185, 0.944, 0.3143], ["Br", "2i", 0.4634, 0.1842, 0.117]], "relaxed_in": "r²SCAN+rVV10", "starting_structure": "a measured one from the Crystallography Open Database"}, "values": {"band_gap_eV": 4.48, "gap_type": "indirect", "valence_top_at": "zone-boundary point k = (0, 0.5, 0)", "conduction_bottom_at": "near k = (−0.33, 0.3, 0.33)", "least_direct_gap_eV": 4.56, "least_direct_gap_at": "zone-boundary point k = (0, 0, 0.5)", "band_gap_with_spin_orbit_eV": 4.48}, "ground_state": {"method": "r²SCAN+rVV10", "program": "dft", "energy_above_hull_meV_per_atom": 149, "band_gap_eV": 3.65, "magnetic_order": "none"}, "notes_on_the_results": {"notes": ["Spin–orbit coupling doesn't change the gap in r²SCAN on this structure, and so is taken not to change HSE06's."]}, "run_times": {"this_property": ["HSE06 single point with band energies (52 atoms, 12 k-points, bands at 8 k-points): 41 s on 32 vCPUs (Intel Xeon).", "r²SCAN single point, 2 runs (52 atoms): 10 s (18 k-points) and 14 s (80 k-points) on 16 vCPUs.", "r²SCAN single point with band energies, 2 runs (52 atoms, 18 k-points): 32 s (bands at 88 k-points) and 50 s (bands at 95 k-points) on 16 vCPUs (Intel Xeon).", "r²SCAN+SOC single point with band energies (52 atoms, 18 k-points, with a search for the band edges over many further k-points): 42 s on 16 vCPUs (Intel Xeon).", "Together these used 61 vCPU-minutes.", "Of these, the runs added for a study of the band edges with spin–orbit coupling (methods run: r²SCAN, r²SCAN+SOC) used 39 vCPU-minutes.", "A calculation may also rest on runs that weren't added for it."]}}